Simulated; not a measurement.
{"reaction": "HfPh(OMe)3 → Hf(OMe)3 + Ph", "what": "Loss of Ph from trimethoxo(phenyl)hafnium as a radical, in the gas", "ligands": {"Ph": "phenyl", "OMe": "methoxo"}, "about": "Each species is calculated as one uncharged molecule in vacuum, in its lowest form found, whatever its form in a real solid, liquid or vapour. Molecules are chosen to fill series, and some have never been made.", "series": ["Loss of Ph from MPh(OMe)3 as a radical, in the gas", "Loss of X from Hf(OMe)3X as a radical, in the gas", "Loss of Ph from HfPhZ3 as a radical, in the gas"], "method": {"program": "The DFT code, in Gaussian basis sets, with all electrons and scalar relativity (X2C).", "structures": "Shapes, conformers and spins were searched with the learned potential OrbMol-v2. The lowest few of each spin were then relaxed in PBE0-D3(BJ), which also gave the harmonic vibrations. That used x2c-TZVPPall on C and H, and the energies' basis on other atoms.", "energies": "Single points on those structures, each with a search for lower electronic states, in x2c-TZVPPall (quadruple zeta from K on) with added diffuse functions, and with no counterpoise correction. Open shells are unrestricted, and so is a singlet where that lowers it. Each species has the spin that is lowest in ωB97M-V, which is the main method. ωB97M(2) is a double hybrid. Its second-order term can fail badly for a partly filled d shell, above all in the first row.", "CCSD(T)": "On restricted Hartree–Fock orbitals, in x2c-TZVPPall, plus MP2's change on going to x2c-QZVPPall with added diffuse functions. Hf to Hg instead have cc-pwCVTZ-PP and cc-pwCVQZ-PP, with core potentials. The valence is correlated, with any shells just under it, and the rest is frozen. It isn't extrapolated to a complete basis.", "thermal_terms": "An ideal gas at 1 bar, of rigid rotors with PBE0-D3(BJ)'s unscaled harmonic vibrations. The entropy of modes under about 100 cm⁻¹ is damped by Grimme's formula. Only one conformer counts, so entropies and free energies of floppy molecules are rough. All the methods share these terms, and the spin–orbit shift.", "charges_and_bond_orders": "Intrinsic charges and spin populations come from the DFT code's own form of intrinsic atomic orbitals, and bond orders are Wiberg–Mayer indices in similar orbitals.", "spin_orbit_coupling": "Its shift is that of self-consistent two-component PBE0, in a triple-zeta basis with spin–orbit core potentials on heavy atoms. A light degenerate radical has its first-order lowering instead, and a free F, Cl or Br atom has its hydride's shift plus that lowering (an atom's from the DFT code's built-in PBE atom)."}, "check_against_measurements": "This reaction counts as unchecked, as the check had too few cases like it. On 30 measured transition metals' bond enthalpies (nearly all to F, Cl or methyl, and none of them to Zr or Hf), ωB97M-V is off by a mean of 18 kJ/mol (4.8%), and passes the marks that were set beforehand.", "check_of_the_search": "Of 139 random reactions that were searched again, with 2.5 times the effort and other random starts, 0 of 263 species and 2 of 32 saddles came out over 4 kJ/mol lower. The largest fall in a barrier was 41 kJ/mol (13%). The reaction enthalpies moved by a mean of 0.1 kJ/mol (0.04%). That leaves out 1 whose repeat hadn't ended.", "products_less_reactants": {"enthalpy_at_298_K_kJ_per_mol": {"ωB97M-V": 367.7, "PBE0-D3(BJ)": 349.7, "r²SCAN-D4": 334.5, "ωB97M(2)": 368.8, "CCSD(T)": 364.3}, "agreement": "The 5 values agree on its sign. They span 34 kJ/mol, or 9% of ωB97M-V's.", "its_parts_kJ_per_mol": {"ωB97M-V electronic energy": 374.8, "spin–orbit shift": 0.3, "PBE0-D3(BJ) zero-point energy": -6.6, "heating to 298 K": -0.8}, "PBE0-D3(BJ)_entropy_at_298_K_J_per_mol_K": 181, "ωB97M-V_Gibbs_energy_at_1_bar_kJ_per_mol": {"298 K": 314, "500 K": 274, "700 K": 234}, "D3(BJ)_dispersion's_part_of_PBE0's_value_kJ_per_mol": 14.8}, "the_broken_bond_in_PBE0-D3(BJ)": {"ligand": "Ph", "distances_Å": {"Hf–C": 2.226}, "bond_order": 0.77, "relaxed_force_constant_N_per_m": 196, "ligand's_intrinsic_charge_e": -0.42, "ligand's_Bader_charge_e": -0.6, "electronic_energy_to_part_the_unrelaxed_fragments_kJ_per_mol": 387, "their_relaxation_afterwards_kJ_per_mol": {"the rest": -12, "the ligand": -18}}, "ceilings_on_the_rate": {"method": "A rough ceiling, as no path was searched: the equilibrium constant, times the rate at which the two products would rejoin if every collision of hard spheres 5 Å across did so, and at most kT/h. A barrier to rejoining, a change of spin or the need to line up makes the real rate lower, perhaps by powers of ten. It's the forward rate alone, in the high-pressure limit, so a small molecule at a reactor's pressure can be far slower, and a surface far faster. The rates aren't checked against measurements, and an error of 10 kJ/mol changes one 8-fold at 300 °C. The methods share their entropies, whose error can be tenfold too, and isn't in the spread.", "200 °C": {"log10_of_the_rate_per_s": {"ωB97M-V": -21.1, "PBE0-D3(BJ)": -19.1, "r²SCAN-D4": -17.5, "ωB97M(2)": -21.2, "CCSD(T)": -20.8}, "spread_across_methods_in_powers_of_ten": 3.8, "in_ωB97M-V": {"set_by": "the products' parting", "ΔH_kJ_per_mol": 366, "log10_of_the_prefactor_of_exp(−ΔH/RT)_per_s": 19.2}}, "300 °C": {"log10_of_the_rate_per_s": {"ωB97M-V": -14.0, "PBE0-D3(BJ)": -12.3, "r²SCAN-D4": -11.0, "ωB97M(2)": -14.1, "CCSD(T)": -13.7}, "spread_across_methods_in_powers_of_ten": 3.1, "in_ωB97M-V": {"set_by": "the products' parting", "ΔH_kJ_per_mol": 364, "log10_of_the_prefactor_of_exp(−ΔH/RT)_per_s": 19.2}}, "400 °C": {"log10_of_the_rate_per_s": {"ωB97M-V": -9.0, "PBE0-D3(BJ)": -7.6, "r²SCAN-D4": -6.4, "ωB97M(2)": -9.1, "CCSD(T)": -8.7}, "spread_across_methods_in_powers_of_ten": 2.7, "in_ωB97M-V": {"set_by": "the products' parting", "ΔH_kJ_per_mol": 363, "log10_of_the_prefactor_of_exp(−ΔH/RT)_per_s": 19.2}}}, "species": [{"species": "HfPh(OMe)3", "name": "trimethoxo(phenyl)hafnium", "formula": "C9H14HfO3", "spin": "singlet", "starts_relaxed": {"by the learned potential": 32, "by DFT, until clearly higher": 2}, "in_PBE0-D3(BJ)": {"bonds_to_the_centre": [{"ligand": "Ph", "count": 1, "distances_Å": {"Hf–C": 2.226}, "bond_order": 0.77, "relaxed_force_constant_N_per_m": 196, "ligand's_intrinsic_charge_e": -0.42}, {"ligand": "OMe", "count": 3, "distances_Å": {"Hf–O": 1.909}, "bond_order": 1.01, "relaxed_force_constant_N_per_m": 408, "ligand's_intrinsic_charge_e": -0.36}], "angles_degrees": {"C–Hf–O": [105, 106], "O–Hf–O": [112, 113, 114]}, "centre's_charge_e": {"intrinsic": 1.52, "Bader": 2.58}, "dipole_moment_D": 2.07, "highest_filled_level_eV": -6.86, "orbital_gap_eV": 6.37, "zero_point_energy_kJ_per_mol": 561.8, "entropy_at_298_K_J_per_mol_K": 589, "strongest_harmonic_infrared_bands_[cm⁻¹,km/mol]": [[1223, 630], [1225, 661], [1268, 222], [3009, 364], [3078, 205]], "atoms_Å": "Hf 0.000 0.000 0.000; C -3.118 -0.265 0.689; C -4.257 -0.354 1.478; C -4.146 -0.324 2.860; C -2.894 -0.204 3.445; C -1.763 -0.115 2.646; C -1.839 -0.143 1.247; H -3.234 -0.290 -0.391; H -5.233 -0.448 1.015; H -5.032 -0.394 3.479; H -2.800 -0.179 4.525; H -0.797 -0.020 3.137; C -0.904 -0.012 -3.162; O -0.619 -0.020 -1.806; H -0.610 0.939 -3.618; H -1.978 -0.149 -3.326; H -0.376 -0.820 -3.678; C 1.506 2.812 0.815; O 0.838 1.639 0.500; H 2.486 2.597 1.253; H 0.929 3.396 1.539; H 1.656 3.428 -0.078; C 1.883 -2.602 0.723; O 1.061 -1.519 0.452; H 2.918 -2.279 0.870; H 1.552 -3.114 1.632; H 1.862 -3.323 -0.101"}}, {"species": "Hf(OMe)3", "name": "trimethoxohafnium", "formula": "C3H9HfO3", "spin": "doublet", "⟨S²⟩_in_ωB97M-V": 0.751, "starts_relaxed": {"by the learned potential": 32, "by DFT, until clearly higher": 1}, "in_PBE0-D3(BJ)": {"bonds_to_the_centre": [{"ligand": "OMe", "count": 3, "distances_Å": {"Hf–O": 1.909}, "bond_order": 1.01, "relaxed_force_constant_N_per_m": 411, "ligand's_intrinsic_charge_e": -0.38}], "angles_degrees": {"O–Hf–O": [120]}, "centre's_charge_e": {"intrinsic": 1.15, "Bader": 2.07}, "centre's_intrinsic_spin_population": 1.04, "dipole_moment_D": 0.01, "highest_filled_level_eV": -4.47, "orbital_gap_eV": 3.16, "zero_point_energy_kJ_per_mol": 324.6, "entropy_at_298_K_J_per_mol_K": 483, "strongest_harmonic_infrared_bands_[cm⁻¹,km/mol]": [[174, 31], [493, 152], [1222, 1393], [3010, 346], [3079, 203]], "atoms_Å": "Hf 0.000 0.000 0.000; C -3.050 -1.047 0.682; O -1.767 -0.606 0.394; H -3.733 -0.807 -0.138; H -3.430 -0.573 1.593; H -3.061 -2.131 0.830; C 1.439 -0.848 -2.841; O 0.834 -0.495 -1.644; H 0.697 -1.205 -3.563; H 2.171 -1.646 -2.682; H 1.959 0.009 -3.280; C 1.607 1.897 2.164; O 0.934 1.097 1.252; H 0.916 2.586 2.661; H 2.382 2.488 1.666; H 2.087 1.282 2.932"}}, {"species": "Ph", "name": "phenyl radical", "formula": "C6H5", "smiles": "[c]1ccccc1", "spin": "doublet", "⟨S²⟩_in_ωB97M-V": 0.759}], "run_times": ["search over shapes, conformers and spins, with the learned potential OrbMol-v2, 3 runs (11 to 27 atoms): 17 to 191 s each on 4 vCPUs (AMD EPYC).", "PBE0-D3(BJ) relaxations and vibrations, in the DFT code (27 atoms): 722 s on 16 vCPUs (AMD EPYC).", "single points in four functionals, with PBE0's charges and bond orders, in the DFT code (27 atoms): 233 s on 16 vCPUs (AMD EPYC).", "PBE0-D3(BJ) relaxations and vibrations, in the DFT code (16 atoms): 288 s on 8 vCPUs (AMD EPYC).", "single points in four functionals, with PBE0's charges and bond orders, in the DFT code (16 atoms): 140 s on 8 vCPUs (AMD EPYC).", "PBE0-D3(BJ) relaxations and vibrations, in the DFT code (11 atoms): 28 s on 4 vCPUs (AMD EPYC).", "single points in four functionals, with PBE0's charges and bond orders, in the DFT code (11 atoms): 41 s on 4 vCPUs (AMD EPYC).", "PBE0 single points without and with spin–orbit coupling, in the DFT code, 2 runs (16 to 27 atoms): 38 to 48 s each on 8 vCPUs (AMD EPYC).", "CCSD(T) in a triple-zeta basis, and MP2 in a quadruple-zeta one, in the DFT code (27 atoms): 51 s on one H200.", "CCSD(T) in a triple-zeta basis, and MP2 in a quadruple-zeta one, in the DFT code, in which at least one calculation stopped for want of memory (16 atoms): 110 s on 16 vCPUs (AMD EPYC).", "CCSD(T) in a triple-zeta basis, and MP2 in a quadruple-zeta one, in the DFT code (16 atoms): 1,003 s on 32 vCPUs (AMD EPYC).", "PBE0 single points without and with spin–orbit coupling, in the DFT code (11 atoms): 17 s on 4 vCPUs (AMD EPYC).", "CCSD(T) in a triple-zeta basis, and MP2 in a quadruple-zeta one, in the DFT code (11 atoms): 76 s on 16 vCPUs (AMD EPYC).", "PBE0-D3(BJ) single points of the two unrelaxed fragments, in the DFT code (16 atoms): 23 s on 8 vCPUs (AMD EPYC)."]}